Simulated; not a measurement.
{"material": "amorphous Si₆₄Al₂₅P₁₁ oxide", "nominal_atomic_percent": {"Al": 8.53, "O": 65.87, "P": 3.75, "Si": 21.84}, "how_its_cells_were_made": "The learned potential PET-MAD-S 1.6 cooled 6 melts of about 98 atoms (starting temperature 4000 to 4400 K) at 88 to 96 K/ps, with its pressure corrected to DFT's, to 45% of their starting temperature, and then to 300 K in a few ps. VASP, in r²SCAN+rVV10 without spin, then relaxed each glass's atoms and volume at 0 K. Springs kept the hot anions from pairing. So fast a quench leaves more disorder than a real glass has, and the composition may really crystallise or unmix.", "cell": "Number 4 of 6. One cell's values scatter about the glass's.", "atoms_in_the_cell": {"Al": 8, "O": 64, "P": 4, "Si": 21}, "structure": {"method": "A learned potential's quench, last relaxed in r²SCAN+rVV10 by our DFT code.", "cubic_cell_side_angstrom": 11.237, "positions_angstrom": {"Al": [[3.3, 8.67, 9.35], [0.45, 4.75, 2.01], [8.17, 7.8, 11.22], [3.26, 6.1, 5.61], [5.01, 4.55, 8.05], [3.83, 4.77, 2.34], [8.16, 6.95, 8.19], [9.4, 2.19, 9.56]], "O": [[11.13, 4.87, 0.33], [8.5, 10.41, 4.18], [4.73, 8.63, 8.31], [1.84, 10.08, 0.45], [8.47, 5.16, 7.79], [2.42, 10.05, 8.74], [8.22, 10.8, 1.53], [6.51, 3.61, 7.85], [4.22, 3.23, 1.68], [0.38, 7.58, 7.14], [0.27, 3.75, 3.39], [2.16, 2.49, 8.38], [3.74, 8.57, 11.02], [6.09, 10.31, 3.09], [5.21, 2.71, 4.73], [4.2, 5.15, 4.08], [1.84, 3.98, 10.46], [0.99, 0.55, 7.27], [2.72, 2.89, 4.01], [5.95, 2.34, 11.09], [3.72, 9.65, 2.28], [6.44, 4.95, 11.2], [6.7, 7.45, 0.86], [8.94, 0.82, 10.44], [4.01, 0.49, 3.88], [6.73, 4.92, 5.01], [7.31, 1.35, 3.09], [4.48, 6.06, 1.4], [4.19, 3.82, 9.33], [8.13, 3.07, 1.11], [10.56, 9.6, 5.87], [2.22, 6.89, 4.38], [0.74, 1.3, 4.04], [8.38, 6.81, 9.85], [8.06, 3.51, 9.85], [1.01, 2.92, 5.99], [6.65, 5.22, 2.45], [11.02, 9.73, 8.28], [0.71, 0.96, 1.36], [4.42, 4.58, 6.41], [6.77, 7.55, 7.26], [10.8, 3.21, 9.76], [8.46, 3.61, 3.62], [9.35, 7.49, 1.3], [0.65, 0.4, 9.9], [9.81, 1.64, 2.55], [10.91, 10.5, 3.25], [3.24, 1.53, 6.16], [2.1, 5.7, 6.9], [8.22, 9.43, 10.58], [4.76, 0.62, 1.37], [10.02, 8.23, 3.86], [3.34, 1.86, 10.79], [10.46, 10.29, 0.38], [9.25, 8.14, 7.42], [8.8, 6.12, 3.62], [0.38, 5.48, 9.06], [4.48, 7.25, 6.23], [1.96, 7.9, 1.81], [2.22, 7.32, 9.05], [0.04, 6.37, 2.7], [2.12, 5.29, 2.23], [8.88, 2.63, 7.87], [5.14, 6.2, 8.47]], "P": [[5.27, 7.43, 7.54], [10.59, 8.74, 7.18], [7.96, 3.81, 8.21], [0.39, 4.41, 10.18]], "Si": [[0.62, 11.05, 0.2], [4.55, 2.04, 0.65], [2.89, 9.01, 1.05], [7.66, 5.01, 3.67], [7.55, 10.98, 2.96], [8.91, 10.66, 0.05], [6.05, 6.05, 1.14], [1.71, 6.79, 2.9], [7.05, 3.49, 11.21], [8.41, 2.41, 2.57], [4.65, 10.89, 2.65], [1.06, 10.8, 8.55], [5.24, 4.3, 5.04], [1.35, 6.51, 8.04], [1.13, 2.82, 4.36], [9.75, 7.11, 2.76], [2.93, 2.98, 9.7], [11.15, 0.78, 2.77], [3.81, 1.86, 4.68], [9.96, 9.74, 4.3], [1.85, 1.88, 6.93]]}}, "density": {"method": "The volume that VASP's r²SCAN+rVV10 gave after the learned potential's quench.", "known_error": "It was 4% from the measured density (root mean square) in 45 oxide glasses and dense films.", "g_per_cm3": 2.29}, "thermal_conductivity": {"method": "Calculated by the harmonic theory of Allen and Feldman, in r²SCAN+rVV10 without spin, by our plane-wave PAW DFT code. That relaxed the cell's atoms again at its volume, to 0.003 eV/Å, and found its force constants by perturbation theory, at 500 eV and Γ. They were interpolated to 4×4×4 wavevectors, with the long-ranged forces of the Born charges. A mode's diffusivity sums its couplings to the others by the heat flux, and we gave that sum's delta function a Gaussian's standard deviation of 1.5 meV, which is four spacings of the lower half of the modes. The modes have Bose–Einstein statistics, and the structure is frozen at every temperature. Anharmonicity, the long free paths of sound waves, any electrons' heat and a film's interfaces are left out.", "known_error": "It usually reads low, and it failed its check on films. For about 55 bulk oxide glasses at room temperature, it gave a median 0.8 of the measured value, and 0.65 to 1.1 for eight in ten. About a quarter of those were measured as diffusivities, which we multiplied by our own heat capacities. For 19 oxide and nitride films the median was 0.8 too, but that range was 0.5 to 1.6, and it predicted the changes between one laboratory's films no better than assuming none. In–Zn and In–Ga–Zn oxides read 0.45 to 0.75, and no oxide of Hf or Zr could be checked. Other temperatures are nearly unchecked, and the cold values can be much lower still, as Si₃N₄'s was at 100 K.", "at_300_k_w_per_m_k": 0.89, "along_x_y_and_z_at_300_k_w_per_m_k": [0.883, 0.869, 0.92], "by_temperature_w_per_m_k": {"100 K": 0.452, "150 K": 0.622, "200 K": 0.74, "250 K": 0.826, "300 K": 0.89, "400 K": 0.98, "500 K": 1.04, "600 K": 1.08}}, "dielectric_response": {"method": "Perturbation theory in r²SCAN+rVV10 by our DFT code, on a shifted 2×2×2 mesh, with the ions' part from the harmonic modes at Γ. One soft mode can dominate that part in a cell.", "known_error": "These weren't themselves checked against measurements. In 356 oxide cells both constants were a median 2% above those of a method in VASP, whose static constant erred by about 25% against measured oxides. That one was 1.6 to 1.8 times too high for five of nine films with much La or Zr, and only 0.4 to 0.6 of the four highest measured constants, those of Nb₂O₅, SrTa₂O₆, LaLuO₃ and a bismuth borate.", "electronic_dielectric_constant": 2.19, "static_dielectric_constant": 4.2, "mean_born_charges_e": {"Al": 2.7, "O": -1.6, "P": 3.51, "Si": 3.18}}, "run_times": ["r²SCAN+rVV10 relaxation, perturbation theory with a field and Allen–Feldman sums in our DFT code (97 atoms): 386 s on 16 vCPUs (AMD EPYC)."]}